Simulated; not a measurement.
{"formula": "K2C6O4Br2·2H2O", "space_group": "P2_1/c", "property": "electronic permittivity and Born charges", "method": {"name": "HSE06 perturbation theory, with the ions held, on the structure from r²SCAN+rVV10", "program": "dft", "known_error": "In our tests of HSE06 on 19 crystals without moments, the electronic permittivity was typically 2% from the measured one, and at worst 35% too low, but no tested crystal was molecular or hydrogen-bonded."}, "notes": ["The indices and the reflectance, at normal incidence, hold well below the gap and above the vibrations, and the polarisability is by Clausius and Mossotti's relation. A single permittivity is a mean over directions, and the single index and the reflectance follow from the mean electronic permittivity. The principal indices are listed lowest first, and the birefringence is their spread.", "Tensors have x along a and y in the plane of a and b, and a Born tensor is that of the atom at its site's listed position, with a row for each direction of the field. An element's sites are numbered in the structure's order.", "The structure's stability wasn't tested in HSE06.", "The remaining notes are on the crystal's structure and ground state.", "The gap in r²SCAN+rVV10 is typically 20 to 30% too narrow, by our tests."], "caution": "Some of these results are doubtful; see the notes after them.", "structure": {"cell": {"a": 3.736, "b": 9.325, "c": 14.995, "beta": 99.22}, "sites": [["K", "4e", 0.1256, 0.1682, 0.2947], ["H", "4e", 0.4891, 0.0642, 0.7529], ["H", "4e", 0.3929, 0.1274, 0.6565], ["C", "4e", 0.3722, 0.6442, 0.4965], ["C", "4e", 0.3751, 0.568, 0.5766], ["C", "4e", 0.4888, 0.5884, 0.419], ["O", "4e", 0.2762, 0.6183, 0.6465], ["O", "4e", 0.3376, 0.048, 0.6938], ["O", "4e", 0.4903, 0.6546, 0.3469], ["Br", "4e", 0.2241, 0.6613, 0.9945]], "relaxed_in": "r²SCAN+rVV10", "starting_structure": "a measured one from the Crystallography Open Database"}, "values": {"electronic_permittivity": 2.97, "refractive_index": 1.72, "principal_refractive_indices": [1.574, 1.775, 1.811], "birefringence": 0.237, "reflectance_below_the_gap": 0.071, "electronic_polarisability_Å3_per_formula_unit": 24.4, "electronic_permittivity_tensor": [[2.61, 0, -0.3], [0, 3.15, 0], [-0.3, 0, 3.14]], "born_charges_e": [{"site": "K", "mean": 1.34, "tensor": [[1.21, -0.12, -0.16], [0, 1.22, 0.22], [-0.06, 0.33, 1.59]]}, {"site": "H1", "mean": 0.72, "tensor": [[0.33, -0.01, 0.05], [-0.03, 0.29, -0.03], [0.36, 0.09, 1.54]]}, {"site": "H2", "mean": 0.54, "tensor": [[0.43, 0.1, -0.05], [0.03, 0.63, -0.17], [-0.09, -0.38, 0.55]]}, {"site": "C1", "mean": -0.55, "tensor": [[-0.62, -0.35, 0.57], [-0.36, 0.71, 0.01], [0.6, 0.09, -1.75]]}, {"site": "C2", "mean": 1.1, "tensor": [[0.7, -0.1, -0.61], [0.14, 0.28, -0.21], [-0.99, 0.5, 2.33]]}, {"site": "C3", "mean": 1.22, "tensor": [[0.77, 0.19, -0.92], [-0.08, 0.48, 0.02], [-0.58, -0.7, 2.42]]}, {"site": "O1", "mean": -1.49, "tensor": [[-1.0, 0.33, 0.46], [0.11, -0.88, -0.17], [0.57, -0.73, -2.58]]}, {"site": "O2", "mean": -1.2, "tensor": [[-0.87, 0.02, 0.07], [0.06, -1.03, 0.13], [-0.14, 0.19, -1.71]]}, {"site": "O3", "mean": -1.41, "tensor": [[-0.81, -0.31, 0.59], [-0.04, -1.09, 0.34], [0.31, 0.99, -2.32]]}, {"site": "Br", "mean": -0.28, "tensor": [[-0.14, -0.21, 0], [-0.19, -0.61, 0], [0, 0, -0.08]]}]}, "ground_state": {"method": "r²SCAN+rVV10", "program": "dft", "energy_above_hull_meV_per_atom": 252, "magnetic_order": "none"}, "notes_on_the_results": {"notes": ["Those differ slightly, which adds to the error of any difference between the runs, and can by itself fail a check.", "The field's k-mesh was a little too coarse. So HSE06's response is corrected by two thirds of the change that r²SCAN shows from that mesh to a converged one, since HSE06's electronic permittivity changed by about that share in our tests. Uncorrected, the mean electronic permittivity is 2.95.", "The remaining notes are on the crystal's structure and ground state.", "Its volume ends 5% smaller than in the measured structure from which it began."]}, "run_times": {"this_property": ["HSE06 single point (40 atoms, 8 k-points): 34 s on 16 vCPUs (Intel Xeon).", "HSE06 DFPT permittivity and Born charges with their ground state (40 atoms, 8 k-points): 11 min on 32 vCPUs (Intel Xeon).", "r²SCAN DFPT permittivity and Born charges with their ground state (40 atoms, 8 k-points): 93 s on 16 vCPUs (Intel Xeon).", "r²SCAN DFPT permittivity and Born charges with their ground state (40 atoms, 32 k-points, further k-points of its own for the field's response): 1.9 min on 16 vCPUs (Intel Xeon).", "Together these used 6.7 vCPU-hours."]}}